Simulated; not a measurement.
{"formula": "Zr2Co3", "space_group": "Immm", "property": "relaxed structure and formation energy", "method": {"name": "r²SCAN", "program": "dft", "known_error": "On magnetic metals in our tests, it missed measured formation enthalpies by 0.08 eV per atom and volumes by 2% on average. Its competing phases and elements may have used any of our builds. Put on one zero, their energies agreed within 0.13 meV per atom in nine of ten, but about one magnetic run in fifty ended in another state."}, "notes": ["A learned potential took the relaxation's first steps, and DFT finished it. No distortion of lower symmetry was looked for, except any that an order of spins or orbitals brings, so the crystal may be unstable against one.", "The hull is built from a list of measured and predicted phases of these elements, in the same method. Most of those were relaxed by a learned potential and then loosely by DFT, which in a few left the potential's cell as it was.", "In our tests the cohesive energies of 22 transition metals missed by 0.4 eV per atom on average, and a compound carries its elements' errors in proportion.", "The states at the Fermi level are averaged over about 0.1 eV.", "A label such as Co1 counts that element's sites, in the structure's order.", "The formation energy is relative to ω-Zr (lower in r²SCAN than its usual form) and ferromagnetic fcc Co (lower in r²SCAN than its usual form).", "Our list of phases has no other structure of this formula, so none was compared.", "r²SCAN puts the magnetic metals Cr, Fe and Co too low in energy beside many of their compounds, so one that has been made can seem unstable, most of all where that element is among its competing phases. In our tests, the formation energies of CoSb, Co₂P, Zr₂Co, HfCo₂, FeGe, FeSi and Cr₃Si lay about 0.1 to 0.2 eV per atom above measured ones, but those of Pt's alloys with Cr or Fe (CrPt₃, FePt, FePt₃ and Fe₃Pt) lay about as far below.", "r²SCAN can give a metal moments that are too large, or that the real one lacks, and can choose the wrong order."], "caution": "Some of these results are doubtful; see the notes after them.", "structure": {"cell": {"a": 3.774, "b": 5.184, "c": 7.876}, "sites": [["Zr", "4i", 0, 0, 0.2997], ["Co", "2b", 0, 0.5, 0.5], ["Co", "4g", 0, 0.2576, 0]], "relaxed_in": "r²SCAN", "before_relaxation": {"source": "a calculated one from the Alexandria database", "space_group": "Immm", "cell": {"a": 3.989, "b": 4.947, "c": 7.676}, "sites": [["Zr", "4i", 0, 0, 0.2981], ["Co", "2b", 0, 0.5, 0.5], ["Co", "4g", 0, 0.2586, 0]]}}, "values": {"formation_energy_eV_per_atom": -0.176, "energy_above_hull_meV_per_atom": 100, "cohesive_energy_eV_per_atom": 5.29, "band_gap_eV": 0.0, "states_at_fermi_level_per_eV_per_atom": 0.9, "unenhanced_sommerfeld_coefficient_mJ_per_K2_per_mol_of_atoms": 2.12, "density_g_per_cm3": 7.74, "volume_Å3_per_atom": 15.41, "magnetic_order": "antiferromagnetic", "kind_of_order_is_decided_in_this_method": true, "net_moment_μB_per_formula_unit": 0.0, "dimensions_of_bonding": 3, "is_polar": false, "nearest_neighbours_Å": {"Co–Co": 2.31, "Zr–Co": 2.71}, "neighbours": {"Zr": "10 Co at 2.71 to 3.03 Å and 5 Zr (1 at 3.16 and 4 at 3.30 Å)", "Co1": "4 Co at 2.31 Å and 8 Zr (4 at 3.02 and 4 at 3.03 Å) [icosahedron]", "Co2": "4 Co (2 at 2.31, 1 at 2.51 and 1 at 2.67 Å) and 6 Zr (2 at 2.71 and 4 at 2.76 Å)"}, "lowest_mixture_of_other_formulas": [{"formula": "ZrCo", "space_group": "Pm-3m", "share_of_atoms": 0.659, "formation_energy_eV_per_atom": -0.318, "structure_is_from": "the Materials Project"}, {"formula": "Zr6Co23", "space_group": "Fm-3m", "share_of_atoms": 0.341, "formation_energy_eV_per_atom": -0.195, "structure_is_from": "the Materials Project"}], "energy_above_that_mixture_meV_per_atom": 100}, "notes_on_the_results": {"notes": ["In its magnetic order, a distortion strains the crystal by up to 1.1% and shifts atoms by up to 0.01 Å, which is averaged out in the structure that is given."]}, "run_times": {"relaxation_and_ground_state": ["The learned potential PET-OMat, first guess at the structure, which DFT may not use (5 atoms): 9 s on 4 vCPUs (AMD EPYC).", "r²SCAN single point, 16 runs: from 9 s (5 atoms, 480 k-points, light settings) to 75 s (10 atoms, 240 k-points, spin-polarised, light settings) on 4 vCPUs (Intel Xeon), summing to 6.1 min.", "r²SCAN single point, 11 runs (10 atoms, spin-polarised): from 5 s (288 k-points, light settings) to 37 s (540 k-points) on 16 vCPUs, summing to 4.2 min.", "r²SCAN relaxation, 3 runs (spin-polarised, 8 steps): from 7 s (5 atoms, 576 k-points) to 39 s (10 atoms, 288 k-points) on 16 vCPUs, summing to 56 s.", "r²SCAN single point with band energies (10 atoms, 540 k-points, bands at 432 k-points, spin-polarised): 1.8 min on 16 vCPUs (Intel Xeon).", "Together these used 2.3 vCPU-hours."]}}